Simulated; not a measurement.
{"formula": "SrNb0.25Ti0.75O3", "space_group": "Pm-3m", "property": "random alloy", "of": {"alloy": "SrNb1-xTixO3", "x": 0.75}, "method": {"name": "r²SCAN on a special quasirandom cell of 80 atoms, at 0 K and without the entropy of mixing", "program": "The DFT code, and icet 4.0 for the arrangement", "known_error": "We have no test on such alloys, and in our tests on eight alloys of two metals, the mixing energy missed the measured or fitted one by 17 meV per atom on average, and by 48 in Cu–Au."}, "notes": ["In our tests two codes' mixing energies differed by up to 1.3 meV per atom, which here would be 0.03 eV in the interaction parameter.", "The cell holds only 4 Nb atoms, so it is a rough stand-in for a random alloy.", "The distances are means over each shared site's 6 nearest atoms."], "caution": "Some of these results are doubtful; see the notes after them.", "structure": {"cell": {"a": 3.939}, "sites": [["Sr", "1a", 0, 0, 0], [{"Nb": 0.25, "Ti": 0.75}, "1b", 0.5, 0.5, 0.5], ["O", "3c", 0, 0.5, 0.5]], "relaxed_in": "r²SCAN", "starting_structure": "one between the relaxed SrNbO3 and SrTiO3, both begun in the structure of SrNbO3, which is a calculated one from the Materials Project"}, "values": {"mixing_energy_meV_per_atom": -17.5, "interaction_parameter_eV_per_shared_site": -0.466, "formation_energy_eV_per_atom": -3.38, "net_spin_moment_μB_per_atom": 0.0, "density_g_per_cm3": 5.29, "volume_Å3_per_atom": 12.22, "volume_above_vegards_law_percent": -0.1, "mean_nearest_neighbour_distances_Å": {"Nb–O": 1.99, "Ti–O": 1.97}}, "ground_state": {"method": "r²SCAN", "program": "dft", "energy_above_hull_meV_per_atom": 0}, "notes_on_the_results": {"notes": ["The cell has no gap in r²SCAN, so HSE06 wasn't run.", "By a learned potential, SrNbO3 would distort in this structure and gain 7 meV per atom. Its energy and volume leave that out, while the alloy's cell was free to distort, so the mixing energy may be too low, and the departure from Vegard's law may be the distortion's.", "By a learned potential, SrTiO3 would distort in this structure and gain 3 meV per atom. Its energy and volume leave that out, while the alloy's cell was free to distort, so the mixing energy may be too low, and the departure from Vegard's law may be the distortion's.", "Among measured and predicted phases the hull is of Sr3Ti2NbO9 (P-3m1) and SrTiO3 (I4/mcm), and lies 15 meV per atom below the end members in this structure, from which the mixing energy is taken. The alloy lies below that hull.", "The mixing energy takes the end members on the cell's own k-points, and would be −17.7 meV per atom with them on their usual meshes. In our tests on small cells of metals, the k-points left errors of up to 4 meV per atom in the mixing energy.", "Neither end member was found to have moments, and the cell was started with parallel spins on Nb. Another cell, which was started without spin, gave a mixing energy of −17.5 meV per atom, at x = 0.75. No other start was tried, so a lower state may exist.", "The cell ended with next to no moment.", "The structure is the supercell's average, in SrNbO3's symmetry, and the atoms lie up to 0.25 Å from its sites. A learned potential took the relaxation's first steps, and DFT finished it.", "The formation energy is relative to fcc Sr (ferromagnetic in r²SCAN, unlike the real metal; the moments lower that metal by about 8 meV per Sr atom), ω-Ti (lower in r²SCAN than its usual form), bcc Nb and O₂ molecules.", "Another structure of this formula, one from Alexandria in space group Im-3m, lies 6 meV per atom above the crystal."]}, "run_times": {"this_property": ["r²SCAN single point, 12 runs: from 3 s (5 atoms, 250 k-points, light settings) to 10 s (10 atoms, 216 k-points, spin-polarised, light settings) on 4 vCPUs (AMD EPYC), summing to 62 s.", "r²SCAN relaxation (5 atoms, 9×9×9 k-mesh, 6 steps): 7 s on 4 vCPUs (AMD EPYC).", "r²SCAN single point with band energies (5 atoms, 686 k-points, bands at 140 k-points): 4 s on 4 vCPUs (AMD EPYC).", "The learned potential PET-MAD, first guess at the structure, which DFT may not use (5 atoms): 11 s on 4 vCPUs (AMD EPYC).", "r²SCAN single point, 4 runs (5 atoms): from 5 s to 12 s (both of those: 2,000 k-points) on 4 vCPUs, summing to 35 s.", "r²SCAN single point, 3 runs (80 atoms, 5×5×5 k-mesh): from 6.5 min to 14 min (spin-polarised) on 16 vCPUs (Intel Xeon), summing to 33 min.", "r²SCAN relaxation (5 atoms, 128 k-points, 6 steps): 7 s on 4 vCPUs (Intel Xeon).", "r²SCAN relaxation, 3 runs (80 atoms, 48 k-points, 5 steps): from 2.0 min to 14 min (spin-polarised) on 16 vCPUs, summing to 23 min.", "r²SCAN single point with band energies, 2 runs (5 atoms, 128 k-points): 5 s (bands at 44 k-points) and 7 s (bands at 4 k-points) on 4 vCPUs (Intel Xeon).", "The learned potential PET-OMat, relaxations of the shaken end members, with the choice of their supercell (80 atoms): 59 s on 4 vCPUs (Intel Xeon).", "icet and the learned potential PET-OMat, search for a special quasirandom structure, and its relaxation to start DFT from (80 atoms): 49 s on 4 vCPUs (AMD EPYC).", "Together these used 15 vCPU-hours.", "Its runs, timed or not, include those on its pure end members."]}}